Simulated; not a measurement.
{"formula": "HfZr12In3", "space_group": "P4/mmm", "property": "relaxed structure and formation energy", "method": {"name": "r²SCAN", "program": "dft", "known_error": "On alloys and other crystals with few anions or none in our tests, it missed measured formation enthalpies by 0.05 eV per atom and volumes by 1.5% on average. Its competing phases and elements may have used any of our builds. Put on one zero, their energies agreed within 0.13 meV per atom in nine of ten, but about one magnetic run in fifty ended in another state."}, "notes": ["A learned potential took the relaxation's first steps, and DFT finished it. No distortion of lower symmetry was looked for, except any that an order of spins or orbitals brings, so the crystal may be unstable against one.", "The values with spin–orbit coupling rest on a further run, with no atom moved. All the others leave it out.", "The hull is built from a list of measured and predicted phases of these elements, in the same method. Most of those were relaxed by a learned potential and then loosely by DFT, which in a few left the potential's cell as it was.", "In our tests the cohesive energies of 22 transition metals missed by 0.4 eV per atom on average, and a compound carries its elements' errors in proportion.", "The states at the Fermi level are averaged over about 0.1 eV.", "A label such as Zr1 counts that element's sites, in the structure's order.", "The formation energy is relative to hcp Hf, ω-Zr (lower in r²SCAN than its usual form) and tetragonal In.", "Our list of phases has no other structure of this formula, so none was compared."], "values": {"formation_energy_eV_per_atom": -0.205, "energy_above_hull_meV_per_atom": 24, "cohesive_energy_eV_per_atom": 5.32, "band_gap_eV": 0.0, "states_at_fermi_level_per_eV_per_atom": 0.93, "unenhanced_sommerfeld_coefficient_mJ_per_K2_per_mol_of_atoms": 2.2, "density_g_per_cm3": 7.43, "volume_Å3_per_atom": 22.58, "magnetic_order": "none", "formation_energy_with_spin_orbit_eV_per_atom": -0.208, "band_gap_with_spin_orbit_eV": 0.0, "states_at_fermi_level_with_spin_orbit_per_eV_per_atom": 0.93, "dimensions_of_bonding": 3, "is_polar": false, "nearest_neighbours_Å": {"Zr–Zr": 3.14, "Zr–In": 3.16, "Hf–Zr": 3.17}, "neighbours": {"Hf": "12 Zr (4 at 3.17 and 8 at 3.18 Å) [cuboctahedron]", "Zr1": "4 Hf at 3.17 Å and 8 Zr at 3.18 Å [cuboctahedron]", "Zr2 and Zr5": "8 Zr at 3.14 to 3.17 Å and 4 In at 3.16 to 3.17 Å [cuboctahedron]", "Zr3": "8 Zr (4 at 3.14 and 4 at 3.23 Å) and 4 In at 3.17 Å [cuboctahedron]", "Zr4": "8 Zr (4 at 3.17, 2 at 3.18 and 2 at 3.23 Å), 2 Hf at 3.18 Å and 2 In at 3.19 Å [cuboctahedron]", "In1 and In2": "12 Zr at 3.16 to 3.19 Å [cuboctahedron]"}, "lowest_mixture_of_other_formulas": [{"formula": "Zr3In", "space_group": "Pm-3m", "share_of_atoms": 0.75, "formation_energy_eV_per_atom": -0.298, "structure_is_from": "the Materials Project"}, {"formula": "HfZr2", "space_group": "P6/mmm", "share_of_atoms": 0.188, "formation_energy_eV_per_atom": -0.03, "structure_is_from": "OQMD"}, {"formula": "Zr", "share_of_atoms": 0.062}], "energy_above_that_mixture_meV_per_atom": 24}, "structure": {"cell": {"a": 4.482, "c": 17.985}, "sites": [["Hf", "1a", 0, 0, 0], ["Zr", "1c", 0.5, 0.5, 0], ["Zr", "1d", 0.5, 0.5, 0.5], ["Zr", "2h", 0.5, 0.5, 0.2546], ["Zr", "4i", 0, 0.5, 0.1255], ["Zr", "4i", 0, 0.5, 0.3765], ["In", "1b", 0, 0, 0.5], ["In", "2g", 0, 0, 0.2517]], "relaxed_in": "r²SCAN", "before_relaxation": {"source": "a calculated one from the Alexandria database", "space_group": "P4/mmm", "cell": {"a": 4.487, "c": 17.986}, "sites": [["Hf", "1a", 0, 0, 0], ["Zr", "1c", 0.5, 0.5, 0], ["Zr", "1d", 0.5, 0.5, 0.5], ["Zr", "2h", 0.5, 0.5, 0.2534], ["Zr", "4i", 0, 0.5, 0.1249], ["Zr", "4i", 0, 0.5, 0.3763], ["In", "1b", 0, 0, 0.5], ["In", "2g", 0, 0, 0.2514]]}}, "notes_on_the_results": {"notes": ["The relaxed crystal is itself among the listed phases, one from Alexandria.", "No lower state came from starting with parallel or opposed spins."]}, "run_times": {"relaxation_and_ground_state": ["The learned potential PET-MAD, first guess at the structure, which DFT may not use (16 atoms): 10 s on 4 vCPUs (AMD EPYC).", "r²SCAN single point, 21 runs (16 atoms): from 16 s (98 k-points, light settings) to 66 s (98 k-points, spin-polarised, light settings) on 4 vCPUs (AMD EPYC), summing to 13 min.", "r²SCAN single point, 2 runs (16 atoms): 15 s (98 k-points, spin-polarised, light settings) and 29 s (676 k-points) on 16 vCPUs (AMD EPYC).", "r²SCAN relaxation (16 atoms, 98 k-points, 5 steps): 13 s on 16 vCPUs (AMD EPYC).", "r²SCAN single point with band energies (16 atoms, 144 k-points, bands at 77 k-points): 19 s on 16 vCPUs (AMD EPYC).", "r²SCAN single point with density of states (16 atoms, 50 k-points, 400-point k-mesh for the density of states): 12 s on 16 vCPUs (AMD EPYC).", "r²SCAN+SOC single point with density of states (16 atoms, 50 k-points, 400-point k-mesh for the density of states): 34 s on 16 vCPUs (AMD EPYC).", "Together these used 85 vCPU-minutes."]}}